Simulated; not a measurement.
{"formula": "Na3PrPm2S6", "space_group": "C2/m", "property": "relaxed structure and formation energy", "method": {"name": "r²SCAN", "program": "our DFT code", "known_error": "On compounds of trivalent lanthanides with 4f in the core in our tests, it missed measured volumes by 1.5% and five formation enthalpies by 0.1 eV per atom on average. Its competing phases and elements may have used any of our builds. Put on one zero, their energies agreed within 0.13 meV per atom in nine of ten, but about one magnetic run in fifty ended in another state."}, "notes": ["A learned potential took the relaxation's first steps, and DFT finished it. No distortion of lower symmetry was looked for, except any that an order of spins or orbitals brings, so the crystal may be unstable against one.", "The hull is built from a list of measured and predicted phases of these elements, in the same method. Most of those were relaxed by a learned potential and then loosely by DFT, which in a few left the potential's cell as it was.", "The density takes Pm's mass number as 145.", "A label such as Na1 counts that element's sites, in the structure's order.", "The formation energy is relative to bcc Na, double hcp Pr, double hcp Pm and orthorhombic S₈.", "Our list of phases has no other structure of this formula, so none was compared.", "Pr and Pm are calculated as trivalent, with their 4f electrons held in the core, so those moments and levels are left out. Their PAW files are pslibrary's, regenerated with an added f projector that was set by agreement with VASP.", "Holding 4f in the core leaves false steps in formation energy from one lanthanide to the next. The energy above the hull mostly cancels these steps. A frozen 4f shell overstates the lanthanides' contraction. In our r²SCAN tests against measured cells, insulators' volumes were typically 2% too large with Pr or Nd and 1 to 2% too small with Dy to Tm, against 0.5% too large with Y, La or Lu.", "Promethium has no stable isotope, so this crystal is radioactive.", "The gap in r²SCAN is usually too narrow, but the 4f levels that are left out, above all Pr's and Tb's, can really lie inside a wide gap, and make the real one narrower still."], "structure": {"cell": {"a": 7.126, "b": 12.343, "c": 7.058, "beta": 109.67}, "sites": [["Na", "2a", 0, 0, 0], ["Na", "4g", 0, 0.3332, 0], ["Pr", "2d", 0, 0.5, 0.5], ["Pm", "4h", 0, 0.1667, 0.5], ["S", "4i", 0.2413, 0, 0.7354], ["S", "8j", 0.2469, 0.3314, 0.7348]], "relaxed_in": "r²SCAN", "before_relaxation": {"source": "a calculated one from the Alexandria database", "space_group": "C2/m", "cell": {"a": 7.141, "b": 12.369, "c": 7.105, "beta": 109.57}, "sites": [["Na", "2a", 0, 0, 0], ["Na", "4g", 0, 0.333, 0], ["Pr", "2d", 0, 0.5, 0.5], ["Pm", "4h", 0, 0.1667, 0.5], ["S", "4i", 0.2408, 0, 0.7333], ["S", "8j", 0.246, 0.3315, 0.7327]]}}, "values": {"formation_energy_eV_per_atom": -2.084, "energy_above_hull_meV_per_atom": 1, "band_gap_eV": 2.54, "gap_is_direct": false, "least_direct_gap_eV": 2.8, "density_g_per_cm3": 3.93, "volume_Å3_per_atom": 24.36, "magnetic_order_without_4f_moments": "none", "dimensions_of_bonding": 3, "is_polar": false, "nearest_neighbours_Å": {"Pm–S": 2.83, "Pr–S": 2.86, "Na–S": 2.93}, "neighbours": {"Na1": "6 S (2 at 2.93 and 4 at 2.97 Å) [NaS₆ octahedron]", "Na2": "6 S (2 at 2.93 and 4 at 2.97 Å) [NaS₆ octahedron]", "Pr": "6 S (4 at 2.86 and 2 at 2.87 Å) [PrS₆ octahedron, angles 87 to 93°]", "Pm": "6 S at 2.83 Å [PmS₆ octahedron]", "S1": "2 Pm at 2.83 Å, 1 Pr at 2.87 Å and 3 Na (1 at 2.93 and 2 at 2.97 Å)", "S2": "2 Pm at 2.83 Å, 1 Pr at 2.86 Å and 3 Na (1 at 2.93 and 2 at 2.97 Å)"}, "lowest_mixture_of_other_formulas": [{"formula": "NaPmS2", "space_group": "R-3m", "share_of_atoms": 0.667, "formation_energy_eV_per_atom": -2.096, "structure_is_by_analogy": true}, {"formula": "NaPrS2", "space_group": "R-3m", "share_of_atoms": 0.333, "formation_energy_eV_per_atom": -2.061, "structure_is_from": "the Materials Project"}], "energy_above_that_mixture_meV_per_atom": 1}, "notes_on_the_results": {"notes": ["Through its 6 S, each Na shares edges with 6 Na, 2 Pr and 4 Pm, and corners with 2 Pr and 4 Pm. Through its 6 S, Pr shares edges with 6 Na and 6 Pm, and corners with 6 Na. Through its 6 S, Pm shares edges with 6 Na, 3 Pr and 3 Pm, and corners with 6 Na.", "No moments survive from a start with parallel spins.", "The band gap is indirect, from a point near k = (0, 0.38, 0) to the zone-boundary point k = (0, 1, 0). The least direct gap lies at the zone-boundary point k = (0.5, 0.5, −0.5). Here k is in the reciprocal axes of the conventional cell."]}, "run_times": {"relaxation_and_ground_state": ["The learned potential PET-OMat, first guess at the structure, which DFT may not use (12 atoms): 9 s on 4 vCPUs (AMD EPYC).", "Our DFT code, r²SCAN single point, 2 runs (12 atoms): 29 s (36 k-points, spin-polarised) and 36 s (135 k-points) on 4 vCPUs (Intel Xeon).", "Our DFT code, r²SCAN relaxation (12 atoms, 36 k-points, 6 steps): 21 s on 4 vCPUs (Intel Xeon).", "Our DFT code, r²SCAN single point with band energies, 2 runs (12 atoms, 36 k-points): 6 s (bands at 57 k-points) and 11 s (bands at 85 k-points) on 16 vCPUs (Intel Xeon).", "Our DFT code, r²SCAN single point with band energies (12 atoms, 36 k-points, bands at 8 k-points): 18 s on 4 vCPUs (Intel Xeon).", "Together these used 12 vCPU-minutes."]}}